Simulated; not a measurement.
{"fragment": "NH3", "formula": "H3N", "covered_by": "CH2CHCHCH2*, 2 in the cell, or 1.8 a nm²", "face": "Mo(110)", "about": "Part of a network of reactions for the thermal atomic layer deposition of Mo on itself. The slab was cut from the crystal at rev-vdW-DF2's lattice (a = 3.149 Å), and is 6.7 Å thick, with its lowest 50% of atoms held. In rev-vdW-DF2's tests of this slab with Cl, CO and an adatom, a finer k-mesh than the energies' moved an energy of adsorption by up to 0.03 eV (1.5%), a wider cell (where the site was the same) by 0.02 eV (0.8%), and more held layers by 0.02 eV (0.9%), where the percentages are of those energies' mean size. ", "method": "Plane-wave PAW DFT in our DFT code. rev-vdW-DF2 made the structures and vibrations, from starts that learned potentials proposed, and r²SCAN+rVV10, optB88-vdW and RPBE are single points on those structures. optB88-vdW is close kin to rev-vdW-DF2, so their agreement shows little. RPBE has no dispersion, so it binds large fragments too weakly, to the slab and to each other. A star marks what is adsorbed. Energies are electronic, with no zero-point energy unless they say so. PET-MAD ran with D3 dispersion. The slab is Mo64, with its lowest 32 atoms held, in a cell of 1.12 nm² by 22.5 Å, with a dipole correction. Its k-mesh is 2×2 shifted for structures and 3×3 for energies, which are extrapolated from a Gaussian smearing of 0.2 eV. Each energy had a search for lower electronic states. rev-vdW-DF2's also tested for a magnet, and the other methods have spin only where it found one. In a bond or a structure the slab's atoms are marked (s) and the layer's (l), and z is from the slab's highest atom under the layer alone. Atoms count as bonded within 1.22 times the sum of their covalent radii plus 0.1 Å, and hollows of different stacking aren't told apart. Wavenumbers are with the slab held still, so by the reduced mass the stretch of a bond to one of its atoms is too low, by up to about half where that atom is much the lighter. The layer is held still too, so the stretch of a heavy atom's bond to one of its light atoms can be several times too low. The layer's copies are spectators, and whatever the equation names is added to them. Every structure has that same count, which stay whole on the slab but are arranged anew, and its energy is taken against the layer alone, as its own search arranged it, which needn't be the lowest way. What is added can squeeze the spectators into the rest of a small cell, which can cost more than on a wide face at this coverage. Only a metal atom that is added, bare or in a complex, may bond to spectators, and not if one of its ligands is their like. Any other bond to one counts as another species, and so as another step. Whether such a layer would form, or last at a process's temperature, isn't tested here.", "the_layer_alone_in_rev-vdW-DF2": {"copies_by_their_bonds": {"C to 2 Mo (×4); H to 1 Mo": 1, "C to 1 Mo; C to 2 Mo (×2); C to 3 Mo; H to 1 Mo (×2)": 1}}, "known_errors": ["Against 9 binding energies of H, O and small molecules on Ru, Rh and Ir, derived from measurements, the mean absolute error was 0.33 eV (29% of the mean size) in rev-vdW-DF2, 0.49 (43%) in r²SCAN+rVV10, 0.33 (29%) in optB88-vdW and 0.29 (25%) in RPBE. In rev-vdW-DF2, all of them were too strong. RPBE's error is mostly that of NH₃ and two alkanes, which it binds too weakly or not at all. In rev-vdW-DF2, 7 differences between them of over 0.2 eV (0.61 on average) were 25% off, and 100% had the right sign. So rev-vdW-DF2 missed our pass mark (0.2 eV and 25%, with differences under 50% off and 85% right in sign). Trends between faces are barely tested. No measured case had a halogen, a precursor or a large ligand, or was on Mo or a compound.", "That check is of clean faces. Among spectators only two values were checked, water's binding among O on Ru and CO's barrier to burning among O on Rh (with 0.44 of a layer, against the measured 0.5), and the mean absolute error was 0.18 eV (20% of the mean size) in rev-vdW-DF2, 0.33 (37%) in r²SCAN+rVV10, 0.18 (21%) in optB88-vdW and 0.27 (30%) in RPBE. These are too few for a pass.", "A lower arrangement may exist. A fragment that is no step's reactant has seldom had such a start.", "Of 161 random states and tops on covered faces, a search twice as long from another seed found one lower by over 0.1 eV for 29 (18%), by 1.12 eV at most, and only a higher one for 25. It found one for 1 of the 2 that had none.", "In 14 random cases with no spin in the narrower cells, VASP's r²SCAN+rVV10 gave the saddles' heights over their two ends within 0.008 eV of this program's on average (1.0% of their mean size), and 0.04 eV at worst."], "search": "The learned potential PET-MAD relaxed 72 starts, and then 32 changes to the lowest. Another learned potential relaxed the lowest again. DFT relaxed 5 of the proposed structures.", "reaction": "NH3(g) → NH3*", "its_energy_eV": {"covered": {"rev-vdW-DF2": -0.97, "r²SCAN+rVV10": -1.07, "optB88-vdW": -0.95, "RPBE": -0.41, "range": "0.66 eV, 78% of their mean size (0.12 eV without RPBE)", "signs": "agree"}, "clean": {"rev-vdW-DF2": -1.12, "r²SCAN+rVV10": -1.21, "optB88-vdW": -1.12, "RPBE": -0.67}}, "rise_from_the_clean_face_eV": {"rev-vdW-DF2": 0.15, "r²SCAN+rVV10": 0.14, "optB88-vdW": 0.16, "RPBE": 0.26, "range": "0.12 eV, 68% of their mean size (0.02 eV without RPBE)", "signs": "agree"}, "in_rev-vdW-DF2": {"bonded": "N to 1 Mo", "bonded_on_the_clean_face": "N to 1 Mo", "bonds_to_the_slab_Å": {"N1–Mo(s)": [2.31]}, "own_bonds_Å": {"N1–H2": 1.02, "N1–H3": 1.02, "N1–H4": 1.03}, "bader_charge_e": 0.03, "bader_charges_e": {"N1": -1.07, "H2": 0.37, "H3": 0.37, "H4": 0.37}, "work_function_eV": {"the_layer_alone": 3.87, "with_it": 3.4}, "wavenumbers_cm-1": "90 126 140 311 493 510 1102 1567 1574 3286 3404 3425", "to_the_nearest_spectators_Å": ["H4–H(l) 2.58", "H2–H(l) 2.64"], "structure_Å": "N1 0.00 0.00 2.26; H2 0.07 0.95 2.64; H3 -0.81 -0.46 2.68; H4 0.85 -0.51 2.52; Mo(s) -0.23 0.12 -0.03; H(l) 0.27 -2.94 1.88; H(l) 2.08 2.66 2.64"}, "run_times": ["a search for a fragment's layers with the learned potential PET-MAD (114 atoms): 840 s on 16 vCPUs (AMD EPYC).", "anneals by molecular dynamics, and relaxations with a learned potential, and not DFT (84 atoms): 120 s on one shared H100.", "relaxations with a learned potential, and not DFT, 2 runs (84 to 88 atoms): 2 s each on one shared H100.", "rev-vdW-DF2 relaxation of a slab in our DFT code, 9 runs (84 to 88 atoms): 75 to 324 s each on 16 vCPUs (AMD EPYC, Intel Xeon).", "rev-vdW-DF2 single point on a slab in our DFT code, with a search for lower electronic states, 4 runs (84 to 88 atoms): 33 to 390 s each on 16 vCPUs (AMD EPYC).", "a search for a fragment's poses with the learned potential PET-MAD (68 atoms): 48 s on 16 vCPUs (AMD EPYC).", "a search for a fragment's poses among spectators with the learned potential PET-MAD (88 atoms): 273 s on 16 vCPUs (AMD EPYC).", "r²SCAN+rVV10 single point on a slab in our DFT code, with a search for lower electronic states, 2 runs (84 to 88 atoms): 206 to 524 s each on 16 vCPUs (AMD EPYC, Intel Xeon).", "optB88-vdW single point on a slab in our DFT code, with a search for lower electronic states, 2 runs (84 to 88 atoms): 47 to 70 s each on 16 vCPUs (AMD EPYC).", "RPBE single point on a slab in our DFT code, with a search for lower electronic states, 2 runs (84 to 88 atoms): 55 to 57 s each on 16 vCPUs (AMD EPYC).", "rev-vdW-DF2 force constants of an adsorbate by finite differences in our DFT code (88 atoms): 499 s on 16 vCPUs (AMD EPYC)."]}